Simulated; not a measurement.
{"formula": "CdGa4Sb4Se", "space_group": "R3m", "property": "point defect", "of": {"defect": "Cd vacancy"}, "method": {"name": "r²SCAN+rVV10 supercell at one k-point, searched from several starting structures in PBEsol, corrected for its size, and set against HSE06's band edges", "program": "VASP 6.6.1, with our DFT code for the band edges and the permittivity, and pydefect 0.10.1 for the correction"}, "notes": ["Charges from +2 to −2 were calculated, in a supercell of 70 atoms whose images lie 11.4 Å apart. There, at one mean-value k-point, away from Γ, VASP relaxed 18 defect structures with PBEsol, and then, with r²SCAN+rVV10, the best at each charge that the defect held. A relaxation stops, often at its first step in the second functional, once it is predicted to gain under 4 meV more in the first or 8 meV in the second, and that gain is counted. One that runs out of steps may have up to 50 meV left. The size correction (after Kumagai and Oba) uses a static permittivity of 13.3, from our DFT code's perturbation theory with r²SCAN. That functional gives this crystal a direct gap of only 0.47 eV, so the permittivity is a rough one, from a coarse k-mesh that avoids the points of high symmetry.", "At a charge of 0 or above, the vacancy's holes can bond the anions around it in many ways. So further starting structures brought those anions together, or moved one towards the empty site. The most promising new structures, if any, were also relaxed in r²SCAN+rVV10, and count where it finds them clearly lower. A still lower one isn't ruled out.", "The remaining notes are on the crystal's structure and ground state.", "The ground state's two gaps alone don't show whether spin–orbit coupling has inverted the bands.", "With spin–orbit coupling a gap in r²SCAN+rVV10 is usually too narrow, unless the bands are inverted, so it needn't be nearer the real one than the gap without."], "caution": "Some of these results are doubtful; see the notes after them.", "values": {"host_band_gap_eV": 0.8, "stable_charges": [0, -1, -2], "transition_levels": [{"charges": "0/-1", "above_valence_band_eV": 0.03, "below_conduction_band_eV": 0.77, "kind": "shallow acceptor"}, {"charges": "-1/-2", "above_valence_band_eV": 0.11, "below_conduction_band_eV": 0.69, "kind": "shallow acceptor"}], "formation_energy_with_fermi_level_at_valence_band_top_eV": {"0": 1.44, "-1": 1.47, "-2": 1.58}, "formation_energy_with_fermi_level_in_mid_gap_eV": 0.78, "growth_for_these_energies": {"favours_the_defect": "most", "chemical_potentials_from_elements_at_0_K_eV": {"Cd": -0.5}, "in_equilibrium_with": ["the phases into which the crystal would decompose, in its place", "elemental Sb", "solid CdSe from the Materials Project", "solid GaSb from the Materials Project", "solid CdGa₂Se₄ from the Materials Project"]}, "opposite_growth": {"chemical_potentials_from_elements_at_0_K_eV": {"Cd": 0.0}, "in_equilibrium_with": ["the phases into which the crystal would decompose, in its place", "elemental Cd"], "adds_to_formation_energy_eV": 0.5}}, "structure": {"cell": {"a": 4.312, "c": 53.007}, "sites": [["Cd", "3a", 0, 0, 0], ["Ga", "3a", 0, 0, 0.1981], ["Ga", "3a", 0, 0, 0.3986], ["Ga", "3a", 0, 0, 0.5979], ["Ga", "3a", 0, 0, 0.7982], ["Sb", "3a", 0, 0, 0.1481], ["Sb", "3a", 0, 0, 0.5479], ["Sb", "3a", 0, 0, 0.7481], ["Sb", "3a", 0, 0, 0.9478], ["Se", "3a", 0, 0, 0.3526]], "relaxed_in": "r²SCAN+rVV10", "starting_structure": "a calculated one, made by putting other elements into a structure from the Materials Project or the Crystallography Open Database and relaxing it with the learned potential PET-OMat"}, "ground_state": {"method": "r²SCAN+rVV10", "program": "our DFT code", "energy_above_hull_meV_per_atom": 7, "magnetic_order": "none"}, "notes_on_the_results": {"notes": ["Aligned by the mean electrostatic potential, HSE06's valence-band top lies 0.13 eV below r²SCAN+rVV10's, and its conduction-band bottom 0.22 eV above r²SCAN+rVV10's, whose gap is 0.44 eV with the supercell's settings. These values leave out spin–orbit coupling, which narrows the ground state's gap by 0.21 eV. Unless it is said below, a deep level stays put while those edges move, so its depth changes by that edge's shift.", "The level (0/−1) is shallow: no deeper state of its hole was found by a search that began in PBEsol, and a hydrogen-like model with a calculated band mass of 0.35 free-electron masses binds it by roughly 0.026 eV. The level (−1/−2) is shallow: no deeper state of its hole was found by a search that began in PBEsol, and a hydrogen-like model with a calculated band mass of 0.35 free-electron masses binds it by roughly 0.11 eV.", "At a charge of −2, its 3 nearest Se (at first 2.69 Å away) move about 0.2 Å inwards, and its nearest Sb (at first 2.77 Å away) moves about 0.4 Å inwards.", "These energies put the crystal 7 meV per atom above its competing phases of other formulas, which is within the functional's error, so it is taken as level with them, which narrows the chemical potentials' range or fixes them.", "With the Fermi level at the valence-band top, the formation energy is 3.92 eV at a charge of +2. By these runs that charge is never stable, and in a larger cell the defect may not keep it.", "With the Fermi level less than 0.01 eV below the conduction-band bottom its energy is below zero, so it would form until it had pushed the Fermi level back.", "The remaining notes are on the crystal's structure and ground state.", "In r²SCAN+rVV10, a gap as narrow as this crystal's is often half the real one, or less."], "on_the_method": {"known_error": "This sort of defect wasn't checked systematically, but donors' levels deeper than 0.1 eV were 0.4 eV from measured ones on average, and anion vacancies' 0.6 eV; formation energies were 0.5 eV off for Schottky and Frenkel pairs, nearly all in halides, and a like calculation of neutral oxygen vacancies was 0.8 eV off."}}, "run_times": {"this_property": ["Our DFT code, r²SCAN single point, 2 runs (10 atoms): 5 s (49 k-points) and 10 s (169 k-points) on 4 vCPUs (AMD EPYC 9R45).", "Our DFT code, r²SCAN single point with band energies, 2 runs (10 atoms, 100 k-points): 11 s (bands at 20 k-points) and 19 s (bands at 55 k-points) on 4 vCPUs.", "Our DFT code, HSE06 single point with band energies (10 atoms, 64 k-points, bands at 3 k-points): 2.7 min on 16 vCPUs (AMD EPYC).", "Our DFT code, r²SCAN single point with band energies (10 atoms, 100 k-points, bands at 4 k-points): 11 s on 4 vCPUs (AMD EPYC).", "Our DFT code, r²SCAN DFPT permittivity and Born charges with their ground state (10 atoms, 25 k-points): 5.5 min on 4 vCPUs (AMD EPYC).", "Our DFT code, r²SCAN DFPT Γ-point phonons with their ground state (10 atoms, 25 k-points): 6.0 min on 16 vCPUs (AMD EPYC).", "pydefect, finite-size charge corrections, 14 runs: 2 to 3 s each on 4 vCPUs, summing to 39 s.", "Its runs, timed or not, include those on the perfect crystal, and any on an element, but not those behind its hull of competing phases."]}}